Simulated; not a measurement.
{"formula": "Ta2MoTe2S4", "space_group": "P3m1", "property": "Bader charges", "method": {"name": "r²SCAN+rVV10, with Bader's analysis of the density", "program": "our DFT code", "known_error": "In our tests on over 100 crystals, our DFT code's and VASP's mean charges of an element differed by 0.01 e in the median, and by about 0.3 e at most, in perchlorates, where our DFT code's match a calculation with all the electrons."}, "notes": ["A Bader charge is not an oxidation state: in a salt it's usually smaller, and in an alloy it also counts how the atoms share the space.", "Our own script averages the atoms' charges, and gives any maximum of the density on a bond between two like atoms of a non-metal or metalloid to those atoms.", "Electrons between the atoms, as in an electride, count as an atom's unless the density has a maximum there.", "The values leave out spin–orbit coupling.", "The remaining notes are on the crystal's structure and ground state.", "The magnetic orders were compared without spin–orbit coupling, which is strong on Ta, and can change which is lowest."], "caution": "The crystal's structure or ground state is in some doubt; see the notes after the results.", "values": {"mean_charges_e": {"Ta": 1.88, "Mo": 0.61, "Te": -0.26, "S": -0.96}, "mean_basin_volumes_Å3": {"Ta": 12.9, "Mo": 15.5, "Te": 29.5, "S": 24.5}}, "structure": {"cell": {"a": 3.381, "c": 20.026}, "sites": [["Ta", "1a", 0, 0, 0], ["Ta", "1b", "1/3", "2/3", 0.3053], ["Mo", "1a", 0, 0, 0.6379], ["Te", "1b", "1/3", "2/3", 0.5447], ["Te", "1b", "1/3", "2/3", 0.7309], ["S", "1a", 0, 0, 0.2288], ["S", "1a", 0, 0, 0.3824], ["S", "1b", "1/3", "2/3", 0.0766], ["S", "1b", "1/3", "2/3", 0.9229]], "relaxed_in": "r²SCAN+rVV10", "starting_structure": "a calculated one from the Alexandria database"}, "ground_state": {"method": "r²SCAN+rVV10", "program": "our DFT code", "energy_above_hull_meV_per_atom": 51, "magnetic_order": "ferromagnetic", "kind_of_order_is_decided_in_this_method": false}, "notes_on_the_results": {"notes": ["The remaining notes are on the crystal's structure and ground state.", "The magnetic order is undecided, since the lowest states are too close to rank with confidence. DFT often gives a metal weak moments that the real one lacks, so this one's may not be real."]}, "run_times": {"this_property": ["Our DFT code, r²SCAN+rVV10 single point with Bader charges (9 atoms, 450 k-points, spin-polarised): 72 s on 16 vCPUs (AMD EPYC)."]}}